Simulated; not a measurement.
{"formula": "CuS2BrO8", "space_group": "C2/m", "property": "magnetic ground state among collinear orders", "method": {"name": "r²SCAN+rVV10", "program": "dft", "known_error": "On oxides and halides that come out as metals without a U in our tests, it told rightly whether a magnet has a net moment or is an antiferromagnet in 25 of 44, and gave moments to 32 of 38 that have no magnetic order. Its competing phases and elements may have used any of our builds. Put on one zero, their energies agreed within 0.13 meV per atom in nine of ten, but about one magnetic run in fifty ended in another state."}, "notes": ["The moments are spins alone, and a site's is that within a sphere whose radius is about 0.4 of its atom's shortest bond.", "A label such as O2 counts that element's sites, in the structure's order.", "The polarisation is averaged over about 0.1 eV, and is negative since it favours the spin of the negative moments.", "Without a U, r²SCAN+rVV10 can turn an insulating oxide or halide with moments into a metal.", "r²SCAN+rVV10 can give a metal moments that are too large, or that the real one lacks, and can choose the wrong order."], "caution": "Some of these results are doubtful; see the notes after them.", "values": {"magnetic_order": "ferrimagnetic", "kind_of_order_is_decided_in_this_method": false, "net_moment_μB_per_formula_unit": 0.04, "magnetisation_T": 0.003, "site_moments_μB": {"Cu": 0.68, "Br": -0.15, "O2": -0.14}, "spin_polarisation_at_fermi_level_percent": -2, "list_of_orders": [{"order": "parallel spins on Cu", "energy_meV_per_magnetic_atom": 0}, {"order": "spins opposed in half of the Cu–Cu pairs at 5.11 Å, 1/4 at 5.23 Å and none at 8.05 Å", "energy_meV_per_magnetic_atom": 3.0}, {"order": "spins opposed in all of the Cu–Cu pairs at 5.11 Å, half at 5.23 Å and none at 8.05 Å", "energy_meV_per_magnetic_atom": 6.9}, {"order": "spins opposed in none of the Cu–Cu pairs at 5.11 Å, all at 5.23 Å and none at 8.05 Å", "energy_meV_per_magnetic_atom": 28}]}, "structure": {"cell": {"a": 9.138, "b": 5.106, "c": 8.051, "beta": 109.51}, "sites": [["Cu", "2a", 0, 0, 0], ["S", "4i", 0.317, 0, 0.801], ["Br", "2c", 0, 0, 0.5], ["O", "4i", 0.2141, 0, 0.9016], ["O", "4i", 0.2284, 0, 0.5983], ["O", "8j", 0.0859, 0.2635, 0.1788]], "relaxed_in": "r²SCAN+rVV10", "starting_structure": "a calculated one from the Alexandria database"}, "ground_state": {"method": "r²SCAN+rVV10", "program": "dft", "energy_above_hull_meV_per_atom": 86}, "notes_on_the_results": {"notes": ["Another order lies about as low in the rougher runs, and the net moment is small, so the kind of order isn't decided.", "By their coarse meshes of k-points, the list's energies can be several meV off.", "The crystal's strongest bonds, judged by their lengths, formed layers before its relaxation, and now form a three-dimensional network.", "The sites' moments are largely cancelled by an opposed spin that is spread over the other atoms and between them.", "This is the lowest state found from 12 collinear starts. The list's distances and energies, per Cu, are from rougher runs with fewer k-points, on the structure relaxed from parallel spins. An order that turns over less often, as with two layers up and two down, or unevenly, as with one spin in four, lies closer to parallel spins, at +3.0 meV per Cu in the rougher runs, but isn't counted as the best other state. The list leaves out further states, from +107 up.", "It isn't a half-metal: the spin of the negative moments has a gap of 1.06 eV, but the bands that touch have opposite spins."]}}